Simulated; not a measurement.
{"formula": "CsFe(HPO4)F2", "space_group": "C222_1", "property": "dielectric response", "method": {"name": "r²SCAN+U (U = 2.5 eV on Fe) finite displacements for the vibrations and the Born charges, by forces and Berry phases, and HSE06 perturbation theory for the electronic permittivity, at 0 K, in its magnetic order", "program": "dft", "known_error": "In our tests of this method on magnetic insulators in which HSE06 gave a value, most of them with a U, the electronic permittivity was typically 5% from the measured one (12 crystals, whose mean errors reached 10%), and the static one typically 7% (15, many measured at room temperature, whose mean errors reached 21%), but no tested crystal was molecular or hydrogen-bonded."}, "notes": ["Perturbation theory here doesn't take r²SCAN with spin, so the electronic permittivity is HSE06's, on the same structure.", "Any group that turns in the real crystal, and would add to the static permittivity, is held here in one orientation.", "The indices and the reflectance, at normal incidence, hold well below the gap and above the vibrations, and the polarisability is by Clausius and Mossotti's relation. A single permittivity is a mean over directions, and the single index and the reflectance follow from the mean electronic permittivity. The principal indices are listed lowest first, and the birefringence is their spread.", "Tensors have x along a and y in the plane of a and b, and a Born tensor is that of the atom at its site's listed position, with a row for each direction of the field. An element's sites are numbered in the structure's order.", "The listed frequencies are harmonic, at Γ and transverse, with each degenerate set given once. Stability away from Γ wasn't calculated.", "The static permittivity is for a cell that keeps its shape, so it leaves out any part from a piezoelectric strain.", "The remaining notes are on the crystal's structure and ground state.", "In our tests on oxides, the gap in r²SCAN with a U missed measured ones by 0.5 eV on average, and was about as often too wide as too narrow.", "r²SCAN+U can choose the wrong magnetic order, or give one to a crystal that really has none."], "caution": "Some of these results are doubtful; see the notes after them.", "structure": {"cell": {"a": 9.799, "b": 11.77, "c": 9.921}, "sites": [["Cs", "4a", 0.2307, 0, 0], ["Cs", "4b", 0, 0.2643, 0.25], ["Fe", "8c", 0.127, 0.3645, 0.8837], ["H", "8c", 0.1236, 0.0286, 0.6296], ["P", "8c", 0.1388, 0.2107, 0.6106], ["O", "8c", 0.044, 0.2976, 0.5456], ["O", "8c", 0.0662, 0.0923, 0.5948], ["O", "8c", 0.1646, 0.2353, 0.7597], ["O", "8c", 0.2255, 0.291, 0.0342], ["F", "4a", 0.5939, 0, 0], ["F", "4b", 0, 0.5592, 0.25], ["F", "8c", 0.2171, 0.0603, 0.3047]], "relaxed_in": "r²SCAN+U (U = 2.5 eV on Fe)", "starting_structure": "a calculated one from the Materials Cloud three-dimensional crystals database, as copied in the data set Massive Atomic Diversity"}, "values": {"static_permittivity": 9.29, "electronic_permittivity": 2.6, "ionic_permittivity": 6.68, "refractive_index": 1.61, "principal_refractive_indices": [1.587, 1.622, 1.632], "birefringence": 0.046, "reflectance_below_the_gap": 0.055, "electronic_polarisability_Å3_per_formula_unit": 11.9, "static_permittivity_tensor": [[8.53, 0, 0], [0, 11.4, 0], [0, 0, 7.94]], "electronic_permittivity_tensor": [[2.63, 0, 0], [0, 2.52, 0], [0, 0, 2.66]], "born_charges_e": [{"site": "Cs1", "mean": 1.34, "tensor": [[1.34, 0, 0], [0, 1.37, 0.04], [0, 0.04, 1.31]]}, {"site": "Cs2", "mean": 1.35, "tensor": [[1.44, 0, -0.09], [0, 1.05, 0], [-0.07, 0, 1.57]]}, {"site": "Fe", "mean": 3.7, "tensor": [[3.75, -0.07, 0.3], [0.19, 3.46, 0.13], [0.27, 0.34, 3.89]]}, {"site": "H", "mean": 0.81, "tensor": [[0.7, -0.48, 0.22], [-0.64, 1.24, -0.38], [0.14, -0.18, 0.49]]}, {"site": "P", "mean": 3.76, "tensor": [[3.95, -0.74, -0.12], [-0.26, 3.37, 0.52], [-0.66, 0.19, 3.97]]}, {"site": "O1", "mean": -1.8, "tensor": [[-2.37, 0.96, -0.12], [0.72, -1.54, 0.12], [0.06, 0.08, -1.5]]}, {"site": "O2", "mean": -1.46, "tensor": [[-1.24, 0.05, -0.08], [-0.1, -2.17, -0.01], [-0.02, -0.04, -0.96]]}, {"site": "O3", "mean": -1.82, "tensor": [[-1.26, 0.2, 0], [0.11, -1.46, -0.82], [0.05, -0.85, -2.75]]}, {"site": "O4", "mean": -1.94, "tensor": [[-2.46, 0.42, -1.03], [0.37, -1.2, 0.43], [-1.15, 0.37, -2.17]]}, {"site": "F1", "mean": -1.37, "tensor": [[-0.78, 0, 0], [0, -2.04, -0.94], [0, -0.85, -1.31]]}, {"site": "F2", "mean": -1.26, "tensor": [[-1.31, 0, 0.57], [0, -1.02, 0], [0.69, 0, -1.46]]}, {"site": "F3", "mean": -1.28, "tensor": [[-1.43, -0.49, -0.14], [-0.69, -1.39, -0.01], [-0.11, 0, -1.03]]}], "infrared_active_frequencies_cm-1": [25, 33, 38, 43, 48, 63, 65, 65, 65, 80, 92, 95, 100, 104, 110, 110, 125, 131, 148, 156, 162, 163, 181, 185, 186, 192, 193, 203, 206, 218, 218, 223, 235, 240, 245, 252, 262, 265, 269, 271, 283, 307, 313, 319, 335, 338, 351, 381, 393, 407, 411, 418, 418, 426, 445, 447, 456, 463, 482, 519, 525, 540, 551, 553, 561, 590, 593, 599, 771, 805, 851, 931, 934, 947, 1021, 1026, 1031, 1035, 1051, 1062, 1117, 1129, 1131, 1247, 1249, 1251, 3082, 3085, 3087], "permittivity_that_each_adds": [1.53, 0.04, 0.19, 0.19, 0.61, 0.0, 0.17, 0.23, 0.06, 0.01, 0.15, 0.21, 0.01, 0.0, 0.0, 0.01, 0.04, 0.03, 0.0, 0.03, 0.09, 0.0, 0.0, 0.03, 0.09, 0.05, 0.0, 0.2, 0.01, 0.06, 0.01, 0.13, 0.03, 0.23, 0.12, 0.29, 0.21, 0.01, 0.0, 0.06, 0.01, 0.04, 0.05, 0.12, 0.04, 0.1, 0.14, 0.1, 0.0, 0.03, 0.01, 0.02, 0.01, 0.0, 0.05, 0.18, 0.08, 0.06, 0.0, 0.02, 0.0, 0.01, 0.0, 0.02, 0.0, 0.02, 0.01, 0.0, 0.03, 0.0, 0.01, 0.0, 0.01, 0.0, 0.01, 0.04, 0.12, 0.11, 0.01, 0.01, 0.01, 0.02, 0.0, 0.0, 0.0, 0.01, 0.01, 0.03, 0.0], "other_optical_frequencies_cm-1": [20, 46, 75, 108, 110, 140, 164, 196, 202, 220, 245, 254, 301, 320, 354, 409, 430, 457, 532, 566, 595, 878, 949, 1035, 1050, 1072, 1254, 3076], "highest_polar_longitudinal_frequency_cm-1": 3133}, "ground_state": {"method": "r²SCAN+U", "program": "dft", "energy_above_hull_meV_per_atom": 0, "magnetic_order": "antiferromagnetic"}, "notes_on_the_results": {"notes": ["Of the 6.68 that the ions add to the mean permittivity, 1.53 comes from the vibration at 25 cm⁻¹ (kinetic energy 77% Cs) and 0.61 from that at 48 cm⁻¹ (69% Cs and 16% F). The polar vibrations' mean frequency, weighted by what each adds and taken over inverse squares, is 46 cm⁻¹.", "The lowest optical vibration's kinetic energy is 99% Cs, and the highest one's 94% H.", "A proton lies in a short hydrogen bond, which harmonic vibrations describe poorly.", "For comparison, the crystal was relaxed again and calculated wholly in PBEsol, with a U of 3.5 eV on Fe. Its volume there is 0.4% smaller. Its gap on the k-mesh is then 2.52 eV. That gives a mean electronic permittivity of 3.01 and a static one of 11.9, with the lowest vibration at 17 cm⁻¹. That relaxation, and any run in PBEsol with phonons or Berry phases, count in this record's times, but not in its values."]}, "run_times": {"this_property": ["r²SCAN+U finite-difference Γ-point phonons with their ground state (80 atoms, 8 k-points, spin-polarised): 25 min on 16 vCPUs (AMD EPYC).", "r²SCAN+U single point with Berry-phase polarisation, 61 runs (80 atoms, 18 k-points, spin-polarised): 37 s to 2.2 min each on 16 vCPUs, summing to 76 min.", "HSE06 single point (80 atoms, 4 k-points, spin-polarised): 1.9 min on 16 vCPUs (AMD EPYC).", "HSE06 DFPT permittivity and Born charges with their ground state (80 atoms, 4 k-points, further k-points of its own for the field's response, spin-polarised): 15 min on 32 vCPUs (AMD EPYC).", "PBEsol+U single point, 2 runs (80 atoms, spin-polarised): 14 s (8 k-points) and 43 s (36 k-points) on 16 vCPUs (AMD EPYC).", "PBEsol+U relaxation (80 atoms, 8 k-points, spin-polarised, 7 steps): 36 s on 16 vCPUs (Intel Xeon).", "PBEsol+U single point with band energies, 2 runs (80 atoms, 36 k-points, spin-polarised): 1.9 min (bands at 22 k-points) and 3.9 min (bands at 47 k-points) on 16 vCPUs (AMD EPYC).", "PBEsol+U DFPT Γ-point phonons, permittivity and Born charges with their ground state (80 atoms, 3×3×3 k-mesh, further k-points of its own for the field's response, spin-polarised): 30 min on 16 vCPUs (AMD EPYC).", "Together these used 45 vCPU-hours."]}}